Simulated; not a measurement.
{"series": "Ru(CH3C(O)CHC(CH2)O)(acac)2* → Ru(acac)2* + CH3C(O)CHC(CH2)O* (acac is acetylacetonate, C5H7O2), on the clean faces of conductors", "what_changes": "the face", "about": "These values are gathered from the members' own records, and the series may have further members that aren't given here. A pair of members is compared in the methods that have both. The methods disagree on it if two put it in opposite orders, each by more than any stated margin, and it's otherwise too close to tell if one is within that margin. Signs are counted likewise. A percentage is null where the mean size is within the margin. Agreement between methods doesn't show that they're right.", "quantities": [{"quantity": "the reaction's energy, in eV", "methods_and_checks": ["Plane-wave PAW DFT. rev-vdW-DF2 made the structures and vibrations, from starts that learned potentials proposed, and r²SCAN+rVV10, optB88-vdW and RPBE are single points on those structures. optB88-vdW is close kin to rev-vdW-DF2, so their agreement shows little, and RPBE has no dispersion, so it binds large fragments too weakly. A star marks what is adsorbed. Each fragment is alone in its cell on a clean face, where a film that grows is crowded and rough. Energies are electronic, with no zero-point energy unless they say so. Against 9 binding energies of H, O and small molecules on Ru, Rh and Ir, derived from measurements, the mean absolute error was 0.33 eV (29% of the mean size) in rev-vdW-DF2, 0.49 (43%) in r²SCAN+rVV10, 0.33 (29%) in optB88-vdW and 0.29 (25%) in RPBE. In rev-vdW-DF2, all of them were too strong. RPBE's error is mostly that of NH₃ and two alkanes, which it binds too weakly or not at all. In rev-vdW-DF2, 7 differences between them of over 0.2 eV (0.61 on average) were 25% off, and 100% had the right sign. So rev-vdW-DF2 missed our pass mark (0.2 eV and 25%, with differences under 50% off and 85% right in sign). Trends between faces are barely tested. No measured case had a halogen, a precursor or a large ligand, or was on Mo or a compound. In all 26 whole reactions that were checked against tabulated enthalpies (of metal halides, carbonyls and RuO₄), all four methods put the way from the gaseous precursor to the film too far uphill, by a mean 1.6 to 1.9 eV a molecule (47% to 57% of the mean size). Their spread doesn't show this error, and how it's shared among the steps is unknown."], "members": [{"member": "Ru(0001)", "rev-vdW-DF2": -0.54, "r²SCAN+rVV10": -0.44, "optB88-vdW": -0.43, "RPBE": -0.67}, {"member": "Ru(10-11)", "rev-vdW-DF2": -0.72, "r²SCAN+rVV10": -0.7, "optB88-vdW": -0.5, "RPBE": -0.28}, {"member": "Ru(10-15)", "rev-vdW-DF2": -1.34, "r²SCAN+rVV10": -1.43, "optB88-vdW": -1.19, "RPBE": -1.61}, {"member": "RuAl(110)", "rev-vdW-DF2": -0.76, "r²SCAN+rVV10": -0.76, "optB88-vdW": -0.66, "RPBE": -0.87}], "agreement": {"margin": 0.05, "all methods but RPBE": {"on_each_member's_sign": {"agree": 4, "disagree": 0}, "on_each_pair's_order": {"agree": 5, "disagree": 0, "too_close_to_tell": 1}}, "all methods": {"on_each_member's_sign": {"agree": 4, "disagree": 0}, "on_each_pair's_order": {"agree": 4, "disagree": 1, "too_close_to_tell": 1}}, "r²SCAN+rVV10 against rev-vdW-DF2": {"on_each_member's_sign": {"agree": 4, "disagree": 0}, "on_each_pair's_order": {"agree": 5, "disagree": 0, "too_close_to_tell": 1}, "mean_difference": 0.0075, "mean_absolute_difference_as_percent_of_the_mean_size": 6.2, "mean_absolute_difference_in_changes_between_members_as_percent_of_their_mean_size": 24.2}, "optB88-vdW against rev-vdW-DF2": {"on_each_member's_sign": {"agree": 4, "disagree": 0}, "on_each_pair's_order": {"agree": 5, "disagree": 0, "too_close_to_tell": 1}, "mean_difference": 0.145, "mean_absolute_difference_as_percent_of_the_mean_size": 17.3, "mean_absolute_difference_in_changes_between_members_as_percent_of_their_mean_size": 16.4}, "RPBE against rev-vdW-DF2": {"on_each_member's_sign": {"agree": 4, "disagree": 0}, "on_each_pair's_order": {"agree": 4, "disagree": 1, "too_close_to_tell": 1}, "mean_difference": -0.0175, "mean_absolute_difference_as_percent_of_the_mean_size": 28.3, "mean_absolute_difference_in_changes_between_members_as_percent_of_their_mean_size": 88.1}}}, {"quantity": "the barrier, as the rise from the reactants to the highest of them, the top and the products, in eV", "methods_and_checks": ["Plane-wave PAW DFT. rev-vdW-DF2 made the structures and vibrations, from starts that learned potentials proposed, and r²SCAN+rVV10, optB88-vdW and RPBE are single points on those structures. optB88-vdW is close kin to rev-vdW-DF2, so their agreement shows little, and RPBE has no dispersion, so it binds large fragments too weakly. A star marks what is adsorbed. Each fragment is alone in its cell on a clean face, where a film that grows is crowded and rough. Energies are electronic, with no zero-point energy unless they say so. Against 15 barriers of small molecules on Ru, Rh, Ir and NiAl, derived from measurements (three are those of functionals that match molecular beams, one of them RPBE), the mean absolute error was 0.41 eV (46% of the mean size) in rev-vdW-DF2, 0.50 (55%) in r²SCAN+rVV10, 0.35 (39%) in optB88-vdW and 0.16 (18%) in RPBE. On average rev-vdW-DF2 put the 7 from the gas 0.56 eV (77%) too low, the 5 splittings on the surface 0.29 eV (31%) too low and the 3 recombinations 0.28 eV (22%) too high. In rev-vdW-DF2, 29 differences between them of over 0.2 eV (0.87 on average) were 58% off, and 86% had the right sign. So rev-vdW-DF2 missed our pass mark (0.2 eV and 25%, with differences under 50% off and 85% right in sign). RPBE met it. Trends between faces are barely tested. No measured case had a halogen, a precursor or a large ligand, or was on Mo or a silicide. In all 26 whole reactions that were checked against tabulated enthalpies (of metal halides, carbonyls and RuO₄), all four methods put the way from the gaseous precursor to the film too far uphill, by a mean 1.6 to 1.9 eV a molecule (47% to 57% of the mean size). Their spread doesn't show this error, and how it's shared among the steps is unknown."], "members": [{"member": "Ru(0001)", "rev-vdW-DF2": 0.59, "r²SCAN+rVV10": 0.82, "optB88-vdW": 0.57, "RPBE": 0.37}, {"member": "Ru(10-11)", "rev-vdW-DF2": 1.1, "r²SCAN+rVV10": 1.15, "optB88-vdW": 1.1, "RPBE": 0.94}, {"member": "Ru(10-15)", "rev-vdW-DF2": 0.7, "r²SCAN+rVV10": 0.71, "optB88-vdW": 0.66, "RPBE": 0.36}, {"member": "RuAl(110)", "note": "The saddle's mode hardly changes the reacting Ru–O distance, so it's mainly another motion, such as a turn, a slide or an approach to the slab. ", "rev-vdW-DF2": 1.25, "r²SCAN+rVV10": 1.31, "optB88-vdW": 1.22, "RPBE": 0.89}], "agreement": {"margin": 0.05, "all methods but RPBE": {"on_each_member's_sign": {"agree": 4, "disagree": 0}, "on_each_pair's_order": {"agree": 5, "disagree": 1}}, "all methods": {"on_each_member's_sign": {"agree": 4, "disagree": 0}, "on_each_pair's_order": {"agree": 4, "disagree": 1, "too_close_to_tell": 1}}, "r²SCAN+rVV10 against rev-vdW-DF2": {"on_each_member's_sign": {"agree": 4, "disagree": 0}, "on_each_pair's_order": {"agree": 5, "disagree": 1}, "mean_difference": 0.0875, "mean_absolute_difference_as_percent_of_the_mean_size": 9.6, "mean_absolute_difference_in_changes_between_members_as_percent_of_their_mean_size": 28.2}, "optB88-vdW against rev-vdW-DF2": {"on_each_member's_sign": {"agree": 4, "disagree": 0}, "on_each_pair's_order": {"agree": 6, "disagree": 0}, "mean_difference": -0.0225, "mean_absolute_difference_as_percent_of_the_mean_size": 2.5, "mean_absolute_difference_in_changes_between_members_as_percent_of_their_mean_size": 5.5}, "RPBE against rev-vdW-DF2": {"on_each_member's_sign": {"agree": 4, "disagree": 0}, "on_each_pair's_order": {"agree": 4, "disagree": 0, "too_close_to_tell": 2}, "mean_difference": -0.27, "mean_absolute_difference_as_percent_of_the_mean_size": 29.7, "mean_absolute_difference_in_changes_between_members_as_percent_of_their_mean_size": 30.3}}}]}